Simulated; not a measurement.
{"formula": "YbNi2B2C", "space_group": "I4/mmm", "property": "orbital make-up of the electronic states", "method": {"name": "r²SCAN, with Löwdin's projections of the states", "program": "our DFT code", "known_error": "In our tests on 61 crystals, our DFT code and VASP agreed within 0.05 eV on a centre and 1 point on a share nine times in ten, but another choice of orbitals often changes a share by 10 to 60% of itself, and typically moves a centre by 0.1 eV, or by 0.3 for an early metal's d and 0.7 for a metal's p."}, "notes": ["Our DFT code projects the states on free atoms' orbitals, made orthogonal by Löwdin's method, and our own script averages over energy, so counts and shares are approximate.", "A shell's centre is the mean energy of the middle 80% of its filled states, over all its element's atoms, and its marks are the means around their 10% and 90% points. Its count includes its share of the bonds, so a formally empty shell has one too.", "Energies are from the Fermi level, and states are counted down to −12 eV, or −17 for Yb 5d, B 2p and C 2p. A shell may have gaps between its marks, so its centre is a mean and needn't be a level. Weight in a distant band can pull a mark far out, and the centre too.", "Densities of states are of both spins, and are converged to about 5%, except beside narrow peaks and in dips. Those at the Fermi level are averaged over about 0.1 eV, so beside a steep edge they take in its tail.", "The rest of the states lies in shells that aren't named, such as most elements' outer s, or in no orbital, as between the atoms. Most metals' empty p shells aren't projected on, so their neighbours' counts and shares take in part of that weight.", "The d shell of Yb is wide enough to take in part of the neighbours' states, so its weight in the filled states and at the Fermi level can be too high.", "These states are calculated without spin–orbit coupling, which would split Yb 4f.", "The remaining notes are on the crystal's structure and ground state.", "r²SCAN binds trivalent Yb too weakly, by about 0.6 eV for each Yb atom beyond its usual error, and divalent YbCl₂ by 0.4, in our tests against measurement. It also puts Yb's filled 4f levels too high, which narrows the gap of a compound of divalent Yb or closes it."], "caution": "The crystal's structure or ground state is in some doubt; see the notes after the results.", "values": {"filled_shells": {"Yb 5d": {"electrons_per_atom": 1.8, "centre_eV": null, "lower_mark_eV": null, "upper_mark_eV": -0.9}, "Yb 4f": {"electrons_per_atom": 13.6, "centre_eV": -0.38, "lower_mark_eV": -0.5, "upper_mark_eV": -0.3}, "Ni 3d": {"electrons_per_atom": 8.7, "centre_eV": -2.5, "lower_mark_eV": -4.6, "upper_mark_eV": -1.3}, "B 2p": {"electrons_per_atom": 2.6, "centre_eV": -4.77, "lower_mark_eV": -8.7, "upper_mark_eV": -1.9}, "C 2p": {"electrons_per_atom": 3.3, "centre_eV": -4.71, "lower_mark_eV": -9.5, "upper_mark_eV": -1.4}}, "states_at_the_fermi_level_per_eV_per_atom": 0.45, "mean_states_per_eV_per_atom_in_ranges_from_the_fermi_level": {"−1.5 to 0 eV": 1.91, "−0.3 to 0 eV": 1.47, "0 to 0.3 eV": 0.33, "0 to 1.5 eV": 0.36}, "shares_at_the_fermi_level_percent": {"Yb 4f": 50, "Ni 3d": 20, "B 2p": 9, "Yb 5d": 9, "C 2p": 6, "the rest": 6}, "states_at_the_fermi_level_per_eV_per_atom_of_its_element": {"Yb 5d": 0.23, "Yb 4f": 1.35, "Ni 3d": 0.28, "B 2p": 0.12, "C 2p": 0.17}}, "structure": {"cell": {"a": 3.496, "c": 10.352}, "sites": [["Yb", "2a", 0, 0, 0], ["Ni", "4d", 0, 0.5, 0.25], ["B", "4e", 0, 0, 0.357], ["C", "2b", 0, 0, 0.5]], "relaxed_in": "r²SCAN", "starting_structure": "a calculated one from the Materials Project"}, "ground_state": {"method": "r²SCAN", "program": "our DFT code", "energy_above_hull_meV_per_atom": 0, "magnetic_order": "none"}, "notes_on_the_results": {"notes": ["Part of Yb 5d lies far down, among the s bands, which pull its lower mark down to −12.6 eV, and can pull its centre too, which comes out at −5.15 eV, so neither is given as a value.", "Within 1.5 eV of the Fermi level the density of states, per eV and atom and averaged over about 0.1 eV, is highest (8.49) at −0.40 eV. It stays above half of that from −0.53 to −0.28 eV. Within 1.5 eV of the Fermi level it is lowest (0.17) at the upper end of that range.", "The remaining notes are on the crystal's structure and ground state.", "Two compounds that might be among its lowest competing phases, Yb₂Ni₁₅B₉ (space group Cmce, with 104 atoms in its primitive cell) and YbNi₄B (structure by analogy, space group Imma, with 36 atoms in its primitive cell), went uncalculated, so the energy above the hull may be too low.", "Spin–orbit coupling takes the ground state's density of states at the Fermi level from 0.45 to 0.76 per eV per atom. So large a change may come from a sharp peak, and is then unreliable."]}, "run_times": {"this_property": ["Our DFT code, r²SCAN single point with density of states (6 atoms, 11×11×11 k-mesh, 20×20×20 k-mesh for the density of states): 15 s on 16 vCPUs (AMD EPYC)."]}}